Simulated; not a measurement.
{"formula": "ZnS", "space_group": "P3m1", "property": "vacancy", "of": {"defect": "S vacancy", "site": ["S", "1c", "2/3", "1/3", 0.3753], "charge": 0}, "method": {"name": "r²SCAN supercell, relaxed in a fixed cell", "program": "dft", "known_error": "In 25 pure metals the vacancy's energy was 0.3 eV from the measured one on average and up to 1.1 eV off, and five vacancies other than O's in compounds with a gap were 0.2 to 1.1 eV too low; no alloy or metallic compound was checked, and of magnetic compounds only two oxides, whose O vacancies were 0.3 and 0.9 eV too high."}, "notes": ["It is in a supercell of 140 atoms that repeats every 10.1 Å.", "In the compound the chemical potential of S is at most its element's, and wherever it is lower, the vacancy costs less by as much.", "Only the neutral defect was calculated, though in a crystal with a gap a charged one may cost less.", "An element's sites are numbered in the order in which the structure lists them.", "The remaining notes are on the crystal's structure and ground state.", "The gap in r²SCAN is typically 20 to 30% too narrow, by our tests."], "structure": {"cell": {"a": 3.81, "c": 31.133}, "sites": [["Zn", "1a", 0, 0, 0], ["Zn", "1a", 0, 0, 0.2002], ["Zn", "1a", 0, 0, 0.4004], ["Zn", "1a", 0, 0, 0.7002], ["Zn", "1b", "1/3", "2/3", 0.1001], ["Zn", "1b", "1/3", "2/3", 0.5003], ["Zn", "1b", "1/3", "2/3", 0.8001], ["Zn", "1c", "2/3", "1/3", 0.3003], ["Zn", "1c", "2/3", "1/3", 0.6002], ["Zn", "1c", "2/3", "1/3", 0.9001], ["S", "1a", 0, 0, 0.0749], ["S", "1a", 0, 0, 0.2751], ["S", "1a", 0, 0, 0.4753], ["S", "1a", 0, 0, 0.7751], ["S", "1b", "1/3", "2/3", 0.1752], ["S", "1b", "1/3", "2/3", 0.5752], ["S", "1b", "1/3", "2/3", 0.8751], ["S", "1c", "2/3", "1/3", 0.3753], ["S", "1c", "2/3", "1/3", 0.6752], ["S", "1c", "2/3", "1/3", 0.975]], "relaxed_in": "r²SCAN", "starting_structure": "a calculated one from the Materials Project"}, "values": {"formation_energy_with_its_atom_put_in_its_element_eV": 4.01, "the_same_with_no_atom_moved_eV": 4.6, "element_as": "orthorhombic S₈ (space group Fddd)", "change_of_net_moment_muB": 0.0}, "ground_state": {"method": "r²SCAN", "program": "dft", "energy_above_hull_meV_per_atom": 0, "magnetic_order": "none"}, "notes_on_the_results": {"notes": ["Of the sites that DFT relaxed, the cheapest is S8.", "Relaxing moves the nearest atoms: 4 Zn by between 0.51 Å inwards and 0.44 Å outwards. The distances that shorten by 0.4 Å or more, to under 3.6 Å, are 3 Zn–Zn from 3.81 to 2.89 Å.", "The crystal's gap in r²SCAN is 2.72 eV, and the vacancy leaves no level deep in it, and no free electrons or holes. Its filled levels lie in the valence band or near it, so any electrons that it frees lie that low, which doesn't rule out a deep donor.", "A learned potential (PET-OMat) gave DFT its first guesses. It also pushed the atoms around this vacancy to look for other minima, and the lowest that it reached in that way led DFT to the form that counts. Such a search can miss a still lower one. Also relaxed: S5 from a pushed guess, at the same energy (its largest move is Zn's 0.55 Å and its shortest new contact is Zn–Zn at 2.87 Å); S9 from a pushed guess, 0.01 eV higher (its largest move is Zn's 0.54 Å and its shortest new contact is Zn–Zn at 2.88 Å); S6 from a pushed guess, 0.01 eV higher (its largest move is Zn's 0.54 Å and its shortest new contact is Zn–Zn at 2.89 Å); S7 from a pushed guess, 0.01 eV higher; S4 from a pushed guess, 0.01 eV higher; S10 from a pushed guess, 0.01 eV higher; S3 from a pushed guess, 0.01 eV higher; S1 from a pushed guess, 0.02 eV higher; S2 from a pushed guess, 0.02 eV higher; S4 from its first guess, 0.09 eV higher; S9 from its first guess, 0.09 eV higher; S7 from its first guess, 0.09 eV higher; and 7 more."]}, "run_times": {"this_property": ["Choice of a supercell: 2 s on 16 vCPUs (AMD EPYC).", "The learned potential PET-OMat, relaxations of a supercell with a vacancy (139 atoms, 10 defect positions): 4.4 min on 16 vCPUs (AMD EPYC).", "r²SCAN relaxation in a fixed cell, 31 runs (4 k-points): from 41 s (139 atoms, 4 steps) to 2.4 min (139 atoms, 5 steps) on 16 vCPUs (Intel Xeon), summing to 46 min.", "r²SCAN single point, 91 runs: from 18 s (20 atoms, 63 k-points) to 5.0 min (139 atoms, 9 k-points) on 16 vCPUs (Intel Xeon), summing to 2.4 h.", "r²SCAN single point (20 atoms, 28 k-points): 25 s on 4 vCPUs (Intel Xeon).", "Together these used 52 vCPU-hours.", "Its runs, timed or not, include those on the perfect crystal, but not any shared ones behind its element's energy."]}}